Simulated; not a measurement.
{"formula": "CaPt5Si2", "space_group": "Immm", "property": "relaxed structure and formation energy", "method": {"name": "r²SCAN", "program": "our DFT code", "known_error": "On alloys and other crystals with few anions or none in our tests, it missed measured formation enthalpies by 0.05 eV per atom and volumes by 1.5% on average. Its competing phases and elements may have used one too. Put on one zero, their energies agreed within 0.13 meV per atom in nine of ten, but about one magnetic run in fifty ended in another state."}, "notes": ["A learned potential took the relaxation's first steps, and DFT finished it. No distortion of lower symmetry was looked for, except any that an order of spins or orbitals brings, so the crystal may be unstable against one.", "The values with spin–orbit coupling rest on a further run, with no atom moved. All the others leave it out. In our tests on six compounds, our DFT code and VASP differed by 0.01 eV per atom on average in the coupling's effect on the formation energy.", "The hull is built from a list of measured and predicted phases of these elements, in the same method. Most of those were relaxed by a learned potential and then loosely by DFT, which in a few left the potential's cell as it was.", "In our tests the cohesive energies of 22 transition metals missed by 0.4 eV per atom on average, and a compound carries its elements' errors in proportion.", "The states at the Fermi level are averaged over about 0.1 eV.", "A label such as Pt1 counts that element's sites, in the structure's order.", "The formation energy is relative to fcc Ca, fcc Pt and diamond Si.", "Our list of phases has no other structure of this formula, so none was compared."], "structure": {"cell": {"a": 3.879, "b": 6.987, "c": 9.778}, "sites": [["Ca", "2a", 0, 0, 0], ["Pt", "2d", 0.5, 0, 0.5], ["Pt", "8l", 0, 0.2004, 0.3501], ["Si", "4j", 0.5, 0, 0.2554]], "relaxed_in": "r²SCAN", "before_relaxation": {"source": "a calculated one from the Alexandria database", "space_group": "Immm", "cell": {"a": 3.909, "b": 7.001, "c": 9.907}, "sites": [["Ca", "2a", 0, 0, 0], ["Pt", "2d", 0.5, 0, 0.5], ["Pt", "8l", 0, 0.2018, 0.351], ["Si", "4j", 0.5, 0, 0.257]]}}, "values": {"formation_energy_eV_per_atom": -0.887, "energy_above_hull_meV_per_atom": 48, "cohesive_energy_eV_per_atom": 5.86, "band_gap_eV": 0.0, "states_at_fermi_level_per_eV_per_atom": 0.31, "unenhanced_sommerfeld_coefficient_mJ_per_K2_per_mol_of_atoms": 0.73, "density_g_per_cm3": 13.43, "volume_Å3_per_atom": 16.56, "magnetic_order": "none", "formation_energy_with_spin_orbit_eV_per_atom": -0.856, "band_gap_with_spin_orbit_eV": 0.0, "states_at_fermi_level_with_spin_orbit_per_eV_per_atom": 0.32, "dimensions_of_bonding": 3, "is_polar": false, "nearest_neighbours_Å": {"Pt–Si": 2.33, "Ca–Si": 3.16}, "neighbours": {"Ca": "4 Si at 3.16 Å and 10 Pt (8 at 3.21 and 2 at 3.49 Å)", "Pt1": "2 Si at 2.39 Å (180° apart), 8 Pt at 2.81 Å and 2 Ca at 3.49 Å", "Pt2": "3 Si (1 at 2.33 and 2 at 2.57 Å), 6 Pt at 2.80 to 2.93 Å and 2 Ca at 3.21 Å", "Si": "7 Pt (2 at 2.33, 1 at 2.39 and 4 at 2.57 Å) and 2 Ca at 3.16 Å"}, "shortest_distances_of_other_pairs_Å": {"Ca–Ca": 3.88, "Si–Si": 3.88}, "lowest_mixture_of_other_formulas": [{"formula": "Ca3Pt23Si11", "space_group": "Fm-3m", "share_of_atoms": 0.771, "formation_energy_eV_per_atom": -0.909, "structure_is_by_analogy": true}, {"formula": "CaPt2", "space_group": "Fd-3m", "share_of_atoms": 0.125, "formation_energy_eV_per_atom": -1.024, "structure_is_from": "the Materials Project"}, {"formula": "CaPt3Si", "space_group": "I4mm", "share_of_atoms": 0.104, "formation_energy_eV_per_atom": -1.016, "structure_is_by_analogy": true}], "energy_above_that_mixture_meV_per_atom": 48}, "notes_on_the_results": {"notes": ["The relaxed crystal is itself among the listed phases, one from Alexandria.", "No lower state came from starting with parallel spins."]}, "run_times": {"relaxation_and_ground_state": ["The learned potential PET-MAD, first guess at the structure, which DFT may not use (8 atoms): 10 s on 4 vCPUs (AMD EPYC).", "Our DFT code, r²SCAN single point, 5 runs (8 atoms): from 9 s (72 k-points, spin-polarised) to 24 s (675 k-points) on 4 vCPUs (Intel Xeon), summing to 84 s.", "Our DFT code, r²SCAN relaxation (8 atoms, 288 k-points, 6 steps): 15 s on 4 vCPUs (Intel Xeon 6975P-C).", "Our DFT code, r²SCAN single point with band energies (8 atoms, 320 k-points, bands at 286 k-points): 44 s on 4 vCPUs (Intel Xeon Platinum 8375C).", "Our DFT code, r²SCAN single point with density of states (8 atoms, 135 k-points, 1,080-point k-mesh for the density of states): 10 s on 4 vCPUs (AMD EPYC 9R45).", "Our DFT code, r²SCAN+SOC single point with density of states (8 atoms, 135 k-points, 1,080-point k-mesh for the density of states): 19 s on 16 vCPUs (AMD EPYC).", "Together these used 16 vCPU-minutes."]}}